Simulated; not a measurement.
{"formula": "TaSe5", "space_group": "Cmcm", "property": "surface energy and work function", "of": {"face": "(0 4 1)", "terminations": ["Se, with Se at 0.60 Å, Ta at 1.89 Å, 2 Se at 2.98 Å, Se at 3.25 Å and 2 Se at 3.71 Å beneath it as cut", "Se, with Se at 0.61 Å, Se at 0.97 Å, Ta at 1.89 Å, Se at 2.47 Å, 2 Se at 2.98 Å, Se at 3.25 Å and 2 Se at 3.71 Å beneath it as cut"]}, "method": {"name": "r²SCAN+rVV10 on a slab", "program": "dft", "known_error": "In our r²SCAN tests, work functions were 0.2 eV too low on average and up to 0.7 (37 faces of 16 crystals), and five elements' mean surface energies within 21% of measurement; compounds' are untested."}, "notes": ["The surface stress is rough: in our test on one face of a metal, it went from 0.8 to 1.9 N/m with the mesh and the thickness.", "Layers, chains or molecules can stay where the learned potential left them, with forces under the limit, so the outer atoms' moves are unsure.", "The cut isn't flat, but goes round some atoms.", "The cut breaks 2.2 Se–Se (3.01 Å) and 1.1 Ta–Se (2.65 Å) bonds per nm², for the two new faces together.", "The slab's two sides differ, so its energy and stress are their means, and any pair of numbers is in the order of the terminations.", "The slab is bare and stoichiometric. A learned potential (PET-OMat) chose its cut and starting positions, from which r²SCAN+rVV10 relaxed it, with its middle held. A reconstruction may have been missed, and no other thickness was tried.", "The values leave out spin–orbit coupling."], "caution": "Some of these results are doubtful; see the notes after them.", "structure": {"cell": {"a": 3.525, "b": 13.476, "c": 12.545}, "sites": [["Ta", "4c", 0, 0.2001, 0.25], ["Se", "4c", 0, 0.8427, 0.25], ["Se", "8f", 0, 0.2918, 0.063], ["Se", "8f", 0, 0.4215, 0.657]], "relaxed_in": "r²SCAN+rVV10", "starting_structure": "a calculated one from the Alexandria database", "slab": {"atoms": 48, "thickness_A": 13.0, "surface_cell": {"a": 3.52, "b": 26.04, "gamma": 86.1}}}, "values": {"mean_surface_energy_J_per_m2": 0.25, "work_function_eV": [4.35, 4.44], "mean_tensile_surface_stress_averaged_over_directions_N_per_m": 0.2, "outer_atoms_move_out_from_slab_middle_A": [{"Se": -0.11}, {"Se": -0.05}]}, "ground_state": {"method": "r²SCAN+rVV10", "program": "dft", "energy_above_hull_meV_per_atom": 74, "magnetic_order": "none"}, "notes_on_the_results": {"notes": ["Another cut of this face, which the learned potential puts about as low or lower, wasn't calculated to the end or failed a check."]}, "run_times": {"this_property": ["The learned potential PET-OMat, first guess at the structure, which DFT may not use (12 atoms): 8 s on 4 vCPUs (Intel Xeon).", "The learned potential PET-OMat, screening and relaxations of candidate slabs, 3 runs (at most 112 atoms): from 97 s (1 face) to 6.8 min (14 faces) on 16 vCPUs, summing to 12 min.", "r²SCAN+rVV10 relaxation in a fixed cell (24 atoms, 33 k-points, cell with vacuum, 6 steps): 75 s on 4 vCPUs (Intel Xeon 6975P-C).", "r²SCAN+rVV10 relaxation in a fixed cell (48 atoms, 18 k-points, cell with vacuum, 9 steps): 9 s on one H100 GPU.", "r²SCAN+rVV10 relaxation in a fixed cell, 2 runs (cell with vacuum): 7.4 min (48 atoms, 22 k-points, 9 steps) and 32 min (96 atoms, 12 k-points, 18 steps) on 16 vCPUs (Intel Xeon).", "r²SCAN+rVV10 single point, 2 runs: 79 s (12 atoms, 800 k-points) and 2.2 min (24 atoms, 80 k-points, cell with vacuum) on 4 vCPUs (Intel Xeon).", "r²SCAN+rVV10 single point (48 atoms, 32 k-points, cell with vacuum): 5 s on one H100 GPU.", "r²SCAN+rVV10 single point, 5 runs: from 56 s (12 atoms, 960 k-points) to 9.0 min (96 atoms, 24 k-points, cell with vacuum) on 16 vCPUs, summing to 23 min.", "r²SCAN+rVV10 single point with band energies (48 atoms, 32 k-points, bands at 17 k-points, cell with vacuum): 3.3 min on 16 vCPUs (Intel Xeon).", "Together these used 21 vCPU-hours and 14 s of an H100.", "These runs were for 4 cuts of its faces together."]}}